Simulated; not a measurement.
{"formula": "TaV2O6", "space_group": "P1", "property": "band gap", "method": {"name": "HSE06, without phonons or spin–orbit coupling, but for the values that name the coupling", "program": "dft", "known_error": "In our tests on seven magnetic oxides of Ti or V, HSE06's gap was 0.9 to 2.2 eV wider than the measured one."}, "notes": ["Whether the gap is direct is judged in the zone of the magnetic cell, which is twice as large as the crystal's primitive cell and folds its bands.", "HSE06 can hold up moments and open a false gap in a compound that is really a metal, as many with one d electron or a mixed valence are.", "That is with the moments along c, and is only an estimate, since a magnet's band edges may be other states in the two methods.", "The remaining notes are on the crystal's structure and ground state.", "r²SCAN+U can choose the wrong magnetic order, or give one to a crystal that really has none."], "caution": "The crystal's structure or ground state is in some doubt; see the notes after the results.", "structure": {"cell": {"a": 3.708, "b": 5.089, "c": 6.14, "alpha": 68.16, "beta": 79.1, "gamma": 73.69}, "sites": [["Ta", "1a", 0, 0, 0], ["V", "1a", 0.3345, 0.2139, 0.3706], ["V", "1a", 0.9623, 0.6925, 0.5636], ["O", "1a", 0.1171, 0.277, 0.6828], ["O", "1a", 0.1724, 0.6302, 0.2612], ["O", "1a", 0.4692, 0.1346, 0.052], ["O", "1a", 0.4871, 0.7583, 0.5433], ["O", "1a", 0.8872, 0.1132, 0.3366], ["O", "1a", 0.9274, 0.7621, 0.8555]], "relaxed_in": "r²SCAN+U (U = 1 eV on V)", "starting_structure": "a calculated one from the Alexandria database"}, "values": {"band_gap_eV": 2.49, "gap_type": "indirect", "least_direct_gap_eV": 2.53, "band_gap_with_spin_orbit_eV": 2.48, "sizes_of_the_largest_moments_within_atomic_spheres_μB": {"V": 1.49}}, "ground_state": {"method": "r²SCAN+U", "program": "dft", "energy_above_hull_meV_per_atom": 87, "band_gap_eV": 1.15, "band_gap_with_spin_orbit_eV": 1.14, "magnetic_order": "antiferromagnetic"}, "notes_on_the_results": {"notes": ["The gap with spin–orbit coupling is HSE06's, less the 0.01 eV that the coupling takes from the gap in r²SCAN+U on this structure.", "The remaining notes are on the crystal's structure and ground state.", "Another structure of this formula, one from Alexandria in space group Pmn2_1, lies 75 meV per atom below the crystal."]}, "run_times": {"this_property": ["HSE06 single point with band energies (18 atoms, 36 k-points, bands at 8 k-points, spin-polarised): 71 s on 16 vCPUs (AMD EPYC)."]}}